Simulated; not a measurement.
{"formula": "ScTi3Sb2", "space_group": "I4mm", "property": "magnetic moments under pressure", "method": {"name": "r²SCAN, from cells of slightly less and more volume with the shape and atoms relaxed, at 0 K", "program": "dft", "known_error": "In our tests of r²SCAN on three strongly magnetic metals, the net moment's fall with pressure was within 12% of the measured one in two of them, but three times too small in YFe₂, and in 29 crystals whose d ln m/d ln V was 1 or more, another meta-GGA found no magnetic order in half, and typically differed by a factor of two in the rest."}, "notes": ["The values leave out spin–orbit coupling.", "The remaining notes are on the crystal's structure and ground state.", "r²SCAN can give a metal moments that are too large, or that the real one lacks, and can choose the wrong order."], "caution": "The crystal's structure or ground state is in some doubt; see the notes after the results.", "structure": {"cell": {"a": 4.008, "c": 14.993}, "sites": [["Sc", "2a", 0, 0, 0], ["Ti", "2a", 0, 0, 0.3398], ["Ti", "4b", 0, 0.5, 0.1758], ["Sb", "2a", 0, 0, 0.5351], ["Sb", "2a", 0, 0, 0.8108]], "relaxed_in": "r²SCAN", "starting_structure": "a calculated one from the Open Quantum Materials Database"}, "values": {"log_moment_slope_with_log_volume": 4.07, "hydrostatic_bulk_modulus_GPa": 91.9}, "ground_state": {"method": "r²SCAN", "program": "dft", "energy_above_hull_meV_per_atom": 16, "magnetic_order": "ferrimagnetic", "kind_of_order_is_decided_in_this_method": false}, "notes_on_the_results": {"notes": ["With 2% less and more volume (steps of 0.02 in ln V), and the shape and atoms relaxed, in the same magnetic order, the pressure changes by +1.90 and −1.77 GPa, which is a bulk modulus of 91.9 GPa. Each 1% of volume changes a by 0.40% and c by 0.21%.", "The integral of the spin density's size, which is 0.44 μB per atom, changes by −9.02% when squeezed and by +7.27% when stretched, so d ln m/d ln V is 4.07. The net moment changes by +0.078 and −0.036 μB per formula unit.", "The remaining notes are on the crystal's structure and ground state.", "The magnetic order is undecided, since the lowest states are too close to rank with confidence."]}, "run_times": {"this_property": ["r²SCAN relaxation in a fixed cell, 5 runs (6 atoms, 800 k-points, spin-polarised): from 19 s (1 step) to 43 s (4 steps) on 16 vCPUs, summing to 2.5 min."]}}